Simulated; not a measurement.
{"formula": "Zn5TeSe4", "space_group": "I-4m2", "property": "point defect", "of": {"defect": "Pr on Zn's site", "site": ["Zn", "4e", 0, 0, 0.4033]}, "method": {"name": "HSE06 supercell at one k-point, with the atoms held where r²SCAN left them after a search in PBEsol, and corrected for its size, with the 4f electrons of Pr held in the core, as many as Pr³⁺ has", "program": "VASP 6.6.1, with our DFT code for the band gap and the permittivities, and pydefect 0.10.1 for the correction", "known_error": "This sort of defect wasn't checked systematically, but donors' levels deeper than 0.1 eV were 0.3 eV from measured ones on average, and anion vacancies' 0.5 eV; any level at which the 4f shell of Pr gains or loses an electron is missing, and so is any charge that needs one."}, "notes": ["Charges from +1 to −1 were calculated, in a supercell of 90 atoms whose images lie 12.2 Å apart. There, at one mean-value k-point, away from Γ, VASP relaxed twelve defect structures with PBEsol, and then, with r²SCAN, the best at each charge that the defect held. A relaxation stops, often at its first step in the second functional, once it is predicted to gain under 4 meV more in the first or 8 meV in the second, and that gain is counted. One that runs out of steps may have up to 50 meV left. The size correction (after Kumagai and Oba) uses a static permittivity of 9.7 to 9.8 by axis. Of three sites it is on the one that is lowest at a charge of +1, by 0.02 and 0.33 eV in PBEsol. Its other charges were started only there, and on another site its levels may differ.", "Only the nearest neighbours are listed, so longer bonds may be left out.", "A shallow level's depth isn't the hybrid's own, since the model takes its mass and permittivity from the study in r²SCAN.", "The remaining notes are on the crystal's structure and ground state.", "The gap in r²SCAN is typically 20 to 30% too narrow, by our tests.", "With spin–orbit coupling a gap in r²SCAN is usually too narrow, so it needn't be nearer the real one than the gap without."], "caution": "Some of these results are doubtful; see the notes after them.", "values": {"host_band_gap_eV": 2.07, "stable_charges": [1, 0], "transition_levels": [{"charges": "+1/0", "above_valence_band_eV": 2.05, "below_conduction_band_eV": 0.02, "kind": "shallow donor"}]}, "structure": {"cell": {"a": 4.078, "c": 28.681}, "sites": [["Zn", "2a", 0, 0, 0], ["Zn", "4e", 0, 0, 0.1937], ["Zn", "4e", 0, 0, 0.4033], ["Te", "2c", 0, 0.5, 0.25], ["Se", "4f", 0, 0.5, 0.0483], ["Se", "4f", 0, 0.5, 0.6451]], "relaxed_in": "r²SCAN", "starting_structure": "a calculated one from the Materials Project"}, "ground_state": {"method": "r²SCAN", "program": "our DFT code", "energy_above_hull_meV_per_atom": 15, "magnetic_order": "none"}, "notes_on_the_results": {"notes": ["VASP then ran HSE06 on two of the defect's structures and on the perfect cell, with the atoms held. Those are the states that were stable in r²SCAN or might become so, and the hybrid hasn't tested any other charge. The valence-band top is the perfect cell's highest level, moved by r²SCAN's step from its k-point to the true top, and the gap of 2.1 eV is HSE06's by our DFT code. These values leave out spin–orbit coupling, which narrows the ground state's gap by 0.21 eV.", "As the Fermi level rises through the gap, the defect's charge goes from +1 to 0. (+1/0) is shallow: no deeper state of its electron was found, and a hydrogen-like model with a calculated band mass of 0.14 free-electron masses binds it by roughly 0.019 eV. No negative state was found to be stable in the gap.", "Counting from the valence-band top, the study from r²SCAN's energies, in the same gap, has (+1/0) shallow, about 0.019 eV from the conduction-band bottom by a hydrogen-like model.", "At a charge of +1, it has 4 Se at 2.81 Å, where Zn had 4 Se at 2.47 Å.", "In HSE06 some of the charge is in a band at a charge of 0, so that state is left out.", "The 4f electrons of Pr are held in the core, so any band edge, level or trapping that they would bring is left out. At a charge of −1 the extra electrons spread widely from each of the search's usual starting structures that settled in PBEsol, whose conduction band lies too low. So three distorted starting structures were relaxed again at a k-point where that band lies 0.88 eV higher. The lowest structure that kept those electrons localised was relaxed in r²SCAN at the usual k-point, and kept them there too.", "These further numbers aren't settled. A state at a charge of 0 isn't counted, since some of the charge is in a band. If it is counted, then by HSE06's own states, at +1 and 0, (+1/0) lies 0.58 eV inside the conduction band. The energy of so spread an electron depends on the cell. At its one k-point, the perfect crystal's lowest empty level lies 0.80 eV above the conduction-band bottom, and the electron gains up to 0.06 eV by exchange with itself."]}, "run_times": {"this_property": ["Our DFT code, r²SCAN single point (10 atoms, 49 k-points): 7 s on 4 vCPUs (Intel Xeon 6975P-C).", "Our DFT code, HSE06 single point (10 atoms, 49 k-points): 40 s on 16 vCPUs (Intel Xeon).", "Our DFT code, r²SCAN single point with band energies (10 atoms, 81 k-points, bands at 4 k-points): 9 s on 4 vCPUs (Intel Xeon 6975P-C).", "Our DFT code, r²SCAN DFPT Γ-point phonons, permittivity and Born charges with their ground state (10 atoms, 81 k-points, 392-point k-mesh for the density and further k-points of its own for the field's response): 68 s on 16 vCPUs (AMD EPYC).", "pydefect, finite-size charge corrections, 14 runs: 2 to 3 s each on 4 vCPUs, summing to 30 s.", "Its runs, timed or not, include those on the perfect crystal, and the semilocal search for the defect's structures."]}}